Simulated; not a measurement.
{"formula": "MgZnTe2", "space_group": "I-42d", "property": "electric field gradients and quadrupole couplings", "method": {"name": "r²SCAN+rVV10", "program": "dft", "known_error": "In our tests on 74 crystals, 83 quadrupole couplings of various elements lay typically 10% from the measured ones, and within 25% four times in five, though small ones can be far off."}, "notes": ["The gradients are for atoms at rest. Vzz is the tensor's principal value of largest size. A coupling is the size of eQVzz/h, for the isotope's tabulated quadrupole moment Q (Stone, IAEA, INDC(NDS)-0833, 2021).", "Spin–orbit coupling is left out, which can move the gradients at and beside Te. In our tests it moved some heavy elements' by next to nothing, and Bi's in Bi₂Se₃ by over half.", "The remaining notes are on the crystal's structure and ground state.", "The gap in r²SCAN+rVV10 is typically 20 to 30% too narrow, by our tests.", "With spin–orbit coupling a gap in r²SCAN+rVV10 is usually too narrow, so it needn't be nearer the real one than the gap without."], "caution": "Some of these results are doubtful; see the notes after them.", "structure": {"cell": {"a": 6.288, "c": 12.424}, "sites": [["Mg", "4a", 0, 0, 0], ["Zn", "4b", 0, 0, 0.5], ["Te", "8d", 0.2686, 0.25, 0.125]], "relaxed_in": "r²SCAN+rVV10", "starting_structure": "a calculated one from the Alexandria database"}, "values": {"sites": {"Mg": {"Vzz_1e21_V_per_m2": 0.21, "asymmetry": 0.0, "isotope": "25Mg", "quadrupole_coupling_size_MHz": 1.03, "highest_NQR_line_MHz": 0.309}, "Zn": {"Vzz_1e21_V_per_m2": -0.24, "asymmetry": 0.0, "Vzz_axis": "along c", "isotope": "67Zn", "quadrupole_coupling_size_MHz": 0.721, "highest_NQR_line_MHz": 0.216}, "Te": {"Vzz_1e21_V_per_m2": -10.8, "asymmetry": 0.95}}}, "ground_state": {"method": "r²SCAN+rVV10", "program": "dft", "energy_above_hull_meV_per_atom": 16, "magnetic_order": "none"}, "notes_on_the_results": {"notes": ["Where the asymmetry is near 1, Vzz's sign and axis say little."]}, "run_times": {"this_property": ["r²SCAN+rVV10 single point with electric field gradients (8 atoms, 147 k-points): 18 s on 4 vCPUs (AMD EPYC)."]}}